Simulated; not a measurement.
{"fragment": "PFO", "formula": "POF", "face": "Ir(111)", "about": "Part of a network of reactions for the thermal atomic layer deposition of Ir on itself. The slab was cut from the crystal at rev-vdW-DF2's lattice (a = 3.859 Å), and is 11.1 Å thick, with its lowest 67% of atoms held. In rev-vdW-DF2's tests of this slab with Cl, CO and an adatom, a finer k-mesh than the energies' moved an energy of adsorption by up to 0.02 eV (1.0%), a wider cell (where the site was the same) by 0.05 eV (2.3%), and more held layers by 0.06 eV (2.9%), where the percentages are of those energies' mean size.", "method": "Plane-wave PAW DFT. rev-vdW-DF2 made the structures and vibrations, from starts that learned potentials proposed, and r²SCAN+rVV10, optB88-vdW and RPBE are single points on those structures. optB88-vdW is close kin to rev-vdW-DF2, so their agreement shows little, and RPBE has no dispersion, so it binds large fragments too weakly. A star marks what is adsorbed. Each fragment is alone in its cell on a clean face, where a film that grows is crowded and rough. Energies are electronic, with no zero-point energy unless they say so. The slab is Ir96, with its lowest 64 atoms held, in a cell of 1.03 nm² by 27.5 Å, with a dipole correction. Its k-mesh is 2×2 shifted for structures and 3×3 shifted for energies, which are extrapolated from a Gaussian smearing of 0.2 eV. Each energy had a search for lower electronic states. rev-vdW-DF2's also tested for a magnet, and the other methods have spin only where it found one. Free molecules and solids were relaxed in rev-vdW-DF2 too, in cells and meshes of their own, and each method has one cutoff for them and the slab. Atoms count as bonded within 1.22 times the sum of their covalent radii plus 0.1 Å, and hollows of different stacking aren't told apart. Wavenumbers are with the slab held still, so by the reduced mass the stretch of a bond to one of its atoms is too low, by up to about half where that atom is much the lighter.", "search": "The learned potential PET-MAD relaxed 112 starts, which were made by docking it at random sites. It then tried 64 changes to the lowest. Another learned potential relaxed 144 more starts. DFT relaxed 2 of the proposed structures.", "known_errors": ["Against 9 binding energies of H, O and small molecules on Ru, Rh and Ir, derived from measurements, the mean absolute error was 0.33 eV (29% of the mean size) in rev-vdW-DF2, 0.49 (43%) in r²SCAN+rVV10, 0.33 (29%) in optB88-vdW and 0.29 (25%) in RPBE. In rev-vdW-DF2, all of them were too strong. RPBE's error is mostly that of NH₃ and two alkanes, which it binds too weakly or not at all. In rev-vdW-DF2, 7 differences between them of over 0.2 eV (0.61 on average) were 25% off, and 100% had the right sign. So rev-vdW-DF2 missed our pass mark (0.2 eV and 25%, with differences under 50% off and 85% right in sign). Trends between faces are barely tested. No measured case had a halogen, a precursor or a large ligand, or was on Mo or a compound.", "A random 75 early fragments were searched again, about three times as hard and from another seed. In rev-vdW-DF2 that found a state over 0.1 eV lower (3% of a mean formation energy) in 6 of them, by at most 0.8 eV. The larger ones among them had had about 50 to 65 starts on PET-MAD, where later ones have 112."], "first_starts_that_became_something_else_on_PET-MAD": {"PO* + F*": 3, "PF* + O*": 1}, "formation_energy_eV": {"reaction": "H2O(g) + PH3(g) + HF(g) → PFO* + 3 H2(g)", "rev-vdW-DF2": -2.59, "r²SCAN+rVV10": -2.97, "optB88-vdW": -2.59, "RPBE": -1.65, "range": "1.32 eV, 54% of their mean size (0.38 eV without RPBE)", "signs": "agree"}, "in_rev-vdW-DF2": {"bonded": "O to 1 Ir; P to 3 Ir", "bonds_to_the_slab_Å": {"O1–Ir(s)": [2.17], "P2–Ir(s)": [2.27, 2.27, 2.64]}, "own_bonds_Å": {"O1–P2": 1.56, "P2–F3": 1.58}, "bader_charge_e": -0.12, "bader_charges_e": {"O1": -1.25, "P2": 1.91, "F3": -0.79}, "work_function_eV": {"clean": 5.75, "with_it": 5.95}, "d_band_centre_of_the_bonded_atoms_when_clean_eV": -2.13, "largest_move_of_a_slab_atom_Å": 0.12, "wavenumbers_cm-1": "122 128 199 210 302 315 458 826 954", "structure_Å": "O1 0.00 0.00 2.18; P2 0.00 -1.51 1.79; F3 0.00 -2.30 3.16; Ir(s) -0.01 0.47 0.05; Ir(s) 1.42 -1.99 0.10; Ir(s) -1.43 -1.98 0.10"}, "run_times": ["a search for a fragment's poses with the learned potential PET-MAD (99 atoms): 794 s on 16 vCPUs (AMD EPYC).", "relaxations with a learned potential, and not DFT (99 atoms): 21 s on one shared H100.", "rev-vdW-DF2 relaxation of a slab, 3 runs (96 to 99 atoms): 58 to 321 s each on 16 vCPUs (AMD EPYC).", "rev-vdW-DF2 single point on a slab, with a search for lower electronic states, 3 runs (96 to 99 atoms): 30 to 926 s each on 16 vCPUs (AMD EPYC).", "r²SCAN+rVV10 single point on a slab, with a search for lower electronic states, 2 runs (96 to 99 atoms): 206 to 400 s each on 16 vCPUs (AMD EPYC).", "optB88-vdW single point on a slab, with a search for lower electronic states, 2 runs (96 to 99 atoms): 52 to 87 s each on 16 vCPUs (AMD EPYC).", "RPBE single point on a slab, with a search for lower electronic states, 2 runs (96 to 99 atoms): 39 to 67 s each on 16 vCPUs (AMD EPYC).", "rev-vdW-DF2 force constants of an adsorbate by finite differences in the DFT code (99 atoms): 825 s on 16 vCPUs (AMD EPYC)."]}